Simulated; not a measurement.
{"formula": "AgAlSe2", "space_group": "P3m1", "property": "surface energy and band edges", "of": {"face": "(1 1 -2 1)", "terminations": ["Se, with Al at 0.38 Å beneath it as cut", "Ag, with Se at 0.64 Å beneath it as cut"]}, "method": {"name": "r²SCAN on a slab", "program": "dft"}, "notes": ["The cut breaks 8.4 Al–Se (2.52 to 2.62 Å) and 6.3 Ag–Se (2.79 Å) bonds per nm², for the two new faces together.", "The slab's two sides differ, so its energy and stress are their means, and any pair of numbers is in the order of the terminations.", "The slab is bare and stoichiometric. A learned potential (PET-OMat) chose its cut.", "The remaining notes are on the crystal's structure and ground state.", "r²SCAN puts Cu's and Ag's filled d levels too high, so such a compound's gap is typically 0.6 to 1.1 eV too narrow, and can close."], "caution": "Some of these results are doubtful; see the notes after them.", "structure": {"cell": {"a": 3.724, "c": 7.131}, "sites": [["Ag", "1a", 0, 0, 0], ["Al", "1b", "1/3", "2/3", 0.4596], ["Se", "1a", 0, 0, 0.6438], ["Se", "1c", "2/3", "1/3", 0.2499]], "relaxed_in": "r²SCAN", "starting_structure": "a calculated one from the Alexandria database", "slab": {"atoms": 40, "thickness_A": 18.0, "surface_cell": {"a": 6.45, "b": 8.05, "gamma": 66.4}}}, "values": {"mean_surface_energy_J_per_m2": null, "ionisation_energy_eV": null, "electron_affinity_eV": null}, "ground_state": {"method": "r²SCAN", "program": "dft", "energy_above_hull_meV_per_atom": 96, "magnetic_order": "none"}, "notes_on_the_results": {"notes": ["As cut, the slab has an electric field inside, from a polar cut or from charge that passes between its sides, and it wasn't relaxed. Another termination of this face needn't have one. Such a field tilts a slab's levels, and makes its energy depend on its thickness. So its figures are unreliable, and none is given as a value.", "The remaining notes are on the crystal's structure and ground state.", "The crystal lies 96 meV per atom above another structure of this formula, a measured one (COD 1509160) in space group I-42d."], "on_the_method": {"known_error": "None applies, since it gives no value."}}, "run_times": {"this_property": ["The learned potential PET-OMat, first guess at the structure, which DFT may not use (4 atoms): 8 s on 4 vCPUs (AMD EPYC).", "The learned potential PET-OMat, screening and relaxations of candidate slabs, 4 runs (at most 128 atoms): from 52 s (1 face) to 2.9 min (12 faces) on 16 vCPUs (Intel Xeon), summing to 5.6 min.", "r²SCAN single point, 15 runs: from 15 s (40 atoms, 12 k-points, cell with vacuum) to 4.9 min (80 atoms, 35 k-points, cell with vacuum) on 16 vCPUs, summing to 23 min.", "r²SCAN single point, 12 runs: from 12 s (4 atoms, 162 k-points) to 1.8 min (4 atoms, 2,268 k-points) on 4 vCPUs, summing to 7.6 min.", "r²SCAN relaxation in a fixed cell, 4 runs (cell with vacuum): from 33 s (40 atoms, 9 k-points, 8 steps) to 1.9 min (56 atoms, 12 k-points, 7 steps) on 16 vCPUs, summing to 4.0 min.", "r²SCAN single point with band energies, 2 runs (cell with vacuum): 1.8 min (40 atoms, 12 k-points, bands at 20 k-points) and 2.1 min (56 atoms, 16 k-points, bands at 21 k-points) on 16 vCPUs.", "r²SCAN single point with band energies, 2 runs (4 atoms, bands at 1 k-point): 6 s (108 k-points) and 7 s (196 k-points) on 4 vCPUs (Intel Xeon).", "HSE06 single point with band energies (4 atoms, 196 k-points, bands at 4 k-points): 20 s on 16 vCPUs (Intel Xeon).", "HSE06 single point (40 atoms, 10 k-points, cell with vacuum): 7.1 min on 16 vCPUs (Intel Xeon).", "Together these used 12 vCPU-hours.", "These runs were for 6 cuts of its faces together."]}}